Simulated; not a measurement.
{"formula": "Na2Co(HPO3)2", "space_group": "P2_12_12_1", "property": "infrared spectrum", "method": {"name": "r²SCAN+U (U = 2.3 eV on Co), from the harmonic vibrations at Γ and the Born charges, with those charges from Berry phases, and with the electronic permittivity in HSE06", "program": "dft", "known_error": "In our tests of r²SCAN on 200 measured infrared and Raman lines of 41 crystals, half of the frequencies were within 1.6% and nine in ten within 7%, soft ones worst, but no intensity was compared with a measurement; none of those tests was on a magnet."}, "notes": ["In our tests HSE06's electronic permittivity was 5% below the measured one in MnO, and 7 to 25% below PBEsol+U's in four oxides.", "By symmetry, the optical modes are 39A, seen in Raman spectra alone; and 38B1 + 38B2 + 38B3, seen in both Raman and infrared spectra.", "Only a few kinds of bond are examined in naming a mode's motion, so it may also stretch others.", "The lines are at their harmonic, transverse frequencies. Stability away from Γ wasn't calculated. Intensities are areas, averaged over directions and for a mole of the formula as it's written. A relative one has the largest as 100, and is null where symmetry forbids the line. Brackets give the direction of the field that is absorbed. Only the main shares of the kinetic energy are given.", "Harmonic stretches of bonds to H lie several per cent above the real ones.", "The remaining notes are on the crystal's structure and ground state.", "In our tests on oxides, the gap in r²SCAN with a U missed measured ones by 0.5 eV on average, and was about as often too wide as too narrow.", "r²SCAN+U can choose the wrong magnetic order, or give one to a crystal that really has none.", "With a U, an order of the d orbitals can distort a crystal far more than it really does."], "caution": "The crystal's structure or ground state is in some doubt; see the notes after the results.", "structure": {"cell": {"a": 5.398, "b": 9.114, "c": 12.054}, "sites": [["Na", "4a", 0.2294, 0.0252, 0.4043], ["Na", "4a", 0.2472, 0.4236, 0.2815], ["Co", "4a", 0.2452, 0.1152, 0.1616], ["H", "4a", 0.2408, 0.753, 0.4213], ["H", "4a", 0.2491, 0.7626, 0.0676], ["P", "4a", 0.2348, 0.2501, 0.6838], ["P", "4a", 0.2454, 0.6237, 0.4839], ["O", "4a", 0.0088, 0.5392, 0.4559], ["O", "4a", 0.0178, 0.8203, 0.7943], ["O", "4a", 0.0271, 0.4624, 0.9451], ["O", "4a", 0.0477, 0.6529, 0.2183], ["O", "4a", 0.2403, 0.3305, 0.1055], ["O", "4a", 0.2467, 0.9044, 0.2323]], "relaxed_in": "r²SCAN+U (U = 2.3 eV on Co)", "starting_structure": "a measured one from the Crystallography Open Database"}, "values": {"infrared_active_lines": 114, "strongest_line_cm-1": 1078, "its_intensity_km_per_mol": 1342, "total_intensity_km_per_mol": 6044, "highest_polar_longitudinal_frequency_cm-1": 2513, "lines": [{"frequency_cm-1": 37, "symmetry": "B1 (∥ c)", "relative_intensity": 0, "raman_active": true, "kinetic_energy": "O 81%", "motion": "turns HPO₃ groups"}, {"frequency_cm-1": 38, "symmetry": "B3 (∥ a)", "relative_intensity": 0, "raman_active": true, "kinetic_energy": "O 81%, Na 15%", "motion": "turns HPO₃ groups"}, {"frequency_cm-1": 57, "symmetry": "A", "relative_intensity": null, "raman_active": true, "kinetic_energy": "O 50%, Na 32%"}, {"frequency_cm-1": 59, "symmetry": "B2 (∥ b)", "relative_intensity": 0, "raman_active": true, "kinetic_energy": "O 59%, Na 18%"}, {"frequency_cm-1": 59, "symmetry": "B1 (∥ c)", "relative_intensity": 0, "raman_active": true, "kinetic_energy": "O 67%, Na 25%"}, {"frequency_cm-1": 62, "symmetry": "A", "relative_intensity": null, "raman_active": true, "kinetic_energy": "O 48%, Na 18%, P 18%"}, {"frequency_cm-1": 73, "symmetry": "A", "relative_intensity": null, "raman_active": true, "kinetic_energy": "O 40%, Co 33%, P 21%"}, {"frequency_cm-1": 77, "symmetry": "B2 (∥ b)", "relative_intensity": 0, "raman_active": true, "kinetic_energy": "Na 57%, O 37%"}, {"frequency_cm-1": 82, "symmetry": "B1 (∥ c)", "relative_intensity": 0, "raman_active": true, "kinetic_energy": "Na 37%, Co 27%, O 23%"}, {"frequency_cm-1": 93, "symmetry": "A", "relative_intensity": null, "raman_active": true, "kinetic_energy": "Na 84%"}, {"frequency_cm-1": 98, "symmetry": "B1 (∥ c)", "relative_intensity": 0, "raman_active": true, "kinetic_energy": "O 40%, P 25%, Co 21%", "motion": "shifts HPO₃ groups"}, {"frequency_cm-1": 101, "symmetry": "B2 (∥ b)", "relative_intensity": 1, "raman_active": true, "kinetic_energy": "Na 42%, O 30%"}, {"frequency_cm-1": 104, "symmetry": "B3 (∥ a)", "relative_intensity": 7, "raman_active": true, "kinetic_energy": "Na 73%, O 24%"}, {"frequency_cm-1": 106, "symmetry": "B2 (∥ b)", "relative_intensity": 0, "raman_active": true, "kinetic_energy": "O 60%, Na 24%"}, {"frequency_cm-1": 107, "symmetry": "A", "relative_intensity": null, "raman_active": true, "kinetic_energy": "Na 33%, O 31%, Co 21%"}, {"frequency_cm-1": 112, "symmetry": "B1 (∥ c)", "relative_intensity": 0, "raman_active": true, "kinetic_energy": "Na 55%, O 29%"}, {"frequency_cm-1": 114, "symmetry": "B3 (∥ a)", "relative_intensity": 0, "raman_active": true, "kinetic_energy": "O 61%, Na 24%"}, {"frequency_cm-1": 116, "symmetry": "B2 (∥ b)", "relative_intensity": 0, "raman_active": true, "kinetic_energy": "O 36%, Co 29%, P 18%"}, {"frequency_cm-1": 122, "symmetry": "A", "relative_intensity": null, "raman_active": true, "kinetic_energy": "Na 36%, O 33%, Co 16%"}, {"frequency_cm-1": 125, "symmetry": "B3 (∥ a)", "relative_intensity": 0, "raman_active": true, "kinetic_energy": "O 41%, Co 25%, P 19%"}, {"frequency_cm-1": 138, "symmetry": "B3 (∥ a)", "relative_intensity": 0, "raman_active": true, "kinetic_energy": "Na 49%, O 27%, Co 18%"}, {"frequency_cm-1": 141, "symmetry": "B2 (∥ b)", "relative_intensity": 0, "raman_active": true, "kinetic_energy": "O 46%, P 21%, Na 16%", "motion": "shifts HPO₃ groups"}, {"frequency_cm-1": 142, "symmetry": "A", "relative_intensity": null, "raman_active": true, "kinetic_energy": "O 77%", "motion": "turns HPO₃ groups"}, {"frequency_cm-1": 143, "symmetry": "B3 (∥ a)", "relative_intensity": 0, "raman_active": true, "kinetic_energy": "O 36%, Na 34%, Co 18%"}, {"frequency_cm-1": 145, "symmetry": "B1 (∥ c)", "relative_intensity": 0, "raman_active": true, "kinetic_energy": "Na 82%"}, {"frequency_cm-1": 152, "symmetry": "B1 (∥ c)", "relative_intensity": 0, "raman_active": true, "kinetic_energy": "O 64%, P 21%"}, {"frequency_cm-1": 154, "symmetry": "B2 (∥ b)", "relative_intensity": 0, "raman_active": true, "kinetic_energy": "Na 66%, O 19%"}, {"frequency_cm-1": 154, "symmetry": "B3 (∥ a)", "relative_intensity": 0, "raman_active": true, "kinetic_energy": "Na 45%, O 31%, P 18%"}, {"frequency_cm-1": 159, "symmetry": "A", "relative_intensity": null, "raman_active": true, "kinetic_energy": "Na 72%"}, {"frequency_cm-1": 162, "symmetry": "B2 (∥ b)", "relative_intensity": 0, "raman_active": true, "kinetic_energy": "Na 45%, Co 27%, O 23%"}, {"frequency_cm-1": 163, "symmetry": "A", "relative_intensity": null, "raman_active": true, "kinetic_energy": "Na 43%, O 32%, P 17%"}, {"frequency_cm-1": 166, "symmetry": "B3 (∥ a)", "relative_intensity": 1, "raman_active": true, "kinetic_energy": "Na 48%, O 23%, Co 23%"}, {"frequency_cm-1": 170, "symmetry": "B1 (∥ c)", "relative_intensity": 0, "raman_active": true, "kinetic_energy": "Na 70%"}, {"frequency_cm-1": 171, "symmetry": "B2 (∥ b)", "relative_intensity": 2, "raman_active": true, "kinetic_energy": "O 36%, Na 35%, P 24%", "motion": "shifts HPO₃ groups"}, {"frequency_cm-1": 174, "symmetry": "B1 (∥ c)", "relative_intensity": 0, "raman_active": true, "kinetic_energy": "Na 61%, O 25%"}, {"frequency_cm-1": 176, "symmetry": "A", "relative_intensity": null, "raman_active": true, "kinetic_energy": "O 64%, Na 20%"}, {"frequency_cm-1": 176, "symmetry": "B3 (∥ a)", "relative_intensity": 0, "raman_active": true, "kinetic_energy": "O 54%, P 18%"}, {"frequency_cm-1": 181, "symmetry": "B3 (∥ a)", "relative_intensity": 0, "raman_active": true, "kinetic_energy": "O 41%, Na 26%, P 18%"}, {"frequency_cm-1": 181, "symmetry": "A", "relative_intensity": null, "raman_active": true, "kinetic_energy": "O 46%, P 24%, Na 23%"}, {"frequency_cm-1": 187, "symmetry": "B2 (∥ b)", "relative_intensity": 2, "raman_active": true, "kinetic_energy": "O 46%, P 27%, Na 23%", "motion": "shifts HPO₃ groups"}, {"frequency_cm-1": 189, "symmetry": "B3 (∥ a)", "relative_intensity": 0, "raman_active": true, "kinetic_energy": "Na 40%, O 37%, P 17%"}, {"frequency_cm-1": 189, "symmetry": "B2 (∥ b)", "relative_intensity": 0, "raman_active": true, "kinetic_energy": "O 69%, P 19%"}, {"frequency_cm-1": 192, "symmetry": "B1 (∥ c)", "relative_intensity": 0, "raman_active": true, "kinetic_energy": "O 36%, Na 33%, Co 22%"}, {"frequency_cm-1": 193, "symmetry": "A", "relative_intensity": null, "raman_active": true, "kinetic_energy": "O 48%, Na 23%, Co 22%"}, {"frequency_cm-1": 203, "symmetry": "B1 (∥ c)", "relative_intensity": 0, "raman_active": true, "kinetic_energy": "O 49%, P 34%", "motion": "shifts HPO₃ groups"}, {"frequency_cm-1": 205, "symmetry": "A", "relative_intensity": null, "raman_active": true, "kinetic_energy": "O 37%, Co 27%, P 20%"}, {"frequency_cm-1": 206, "symmetry": "B2 (∥ b)", "relative_intensity": 4, "raman_active": true, "kinetic_energy": "O 51%, Na 32%"}, {"frequency_cm-1": 209, "symmetry": "B2 (∥ b)", "relative_intensity": 3, "raman_active": true, "kinetic_energy": "O 56%, Na 26%"}, {"frequency_cm-1": 210, "symmetry": "B3 (∥ a)", "relative_intensity": 0, "raman_active": true, "kinetic_energy": "O 79%", "motion": "turns HPO₃ groups"}, {"frequency_cm-1": 211, "symmetry": "B1 (∥ c)", "relative_intensity": 2, "raman_active": true, "kinetic_energy": "O 59%, Na 17%, P 16%"}, {"frequency_cm-1": 215, "symmetry": "A", "relative_intensity": null, "raman_active": true, "kinetic_energy": "O 52%, P 19%, Na 16%"}, {"frequency_cm-1": 217, "symmetry": "B2 (∥ b)", "relative_intensity": 0, "raman_active": true, "kinetic_energy": "Na 73%, O 19%"}, {"frequency_cm-1": 218, "symmetry": "A", "relative_intensity": null, "raman_active": true, "kinetic_energy": "O 46%, Na 26%"}, {"frequency_cm-1": 221, "symmetry": "B1 (∥ c)", "relative_intensity": 2, "raman_active": true, "kinetic_energy": "O 52%, Co 30%"}, {"frequency_cm-1": 221, "symmetry": "B3 (∥ a)", "relative_intensity": 0, "raman_active": true, "kinetic_energy": "O 25%, Na 25%, P 25%"}, {"frequency_cm-1": 232, "symmetry": "A", "relative_intensity": null, "raman_active": true, "kinetic_energy": "O 56%, P 17%"}, {"frequency_cm-1": 233, "symmetry": "B3 (∥ a)", "relative_intensity": 8, "raman_active": true, "kinetic_energy": "O 39%, Na 31%, Co 19%"}, {"frequency_cm-1": 234, "symmetry": "B1 (∥ c)", "relative_intensity": 0, "raman_active": true, "kinetic_energy": "O 40%, Co 22%, Na 19%"}, {"frequency_cm-1": 240, "symmetry": "B2 (∥ b)", "relative_intensity": 0, "raman_active": true, "kinetic_energy": "O 38%, Na 33%, Co 18%"}, {"frequency_cm-1": 241, "symmetry": "B3 (∥ a)", "relative_intensity": 10, "raman_active": true, "kinetic_energy": "Na 38%, O 30%, Co 21%"}, {"frequency_cm-1": 248, "symmetry": "B1 (∥ c)", "relative_intensity": 5, "raman_active": true, "kinetic_energy": "Na 40%, O 25%, Co 18%"}, {"frequency_cm-1": 249, "symmetry": "B2 (∥ b)", "relative_intensity": 8, "raman_active": true, "kinetic_energy": "Co 59%, O 17%"}, {"frequency_cm-1": 249, "symmetry": "A", "relative_intensity": null, "raman_active": true, "kinetic_energy": "O 51%, Na 25%, Co 15%"}, {"frequency_cm-1": 250, "symmetry": "B3 (∥ a)", "relative_intensity": 0, "raman_active": true, "kinetic_energy": "O 60%, Na 19%", "motion": "turns HPO₃ groups"}, {"frequency_cm-1": 254, "symmetry": "B1 (∥ c)", "relative_intensity": 4, "raman_active": true, "kinetic_energy": "O 47%, Co 23%, Na 20%"}, {"frequency_cm-1": 259, "symmetry": "B1 (∥ c)", "relative_intensity": 3, "raman_active": true, "kinetic_energy": "O 47%, Na 29%, Co 16%"}, {"frequency_cm-1": 260, "symmetry": "B3 (∥ a)", "relative_intensity": 2, "raman_active": true, "kinetic_energy": "O 61%, Na 22%", "motion": "turns HPO₃ groups"}, {"frequency_cm-1": 261, "symmetry": "A", "relative_intensity": null, "raman_active": true, "kinetic_energy": "O 44%, Na 29%"}, {"frequency_cm-1": 263, "symmetry": "B3 (∥ a)", "relative_intensity": 4, "raman_active": true, "kinetic_energy": "O 45%, Na 21%, Co 20%"}, {"frequency_cm-1": 264, "symmetry": "B2 (∥ b)", "relative_intensity": 3, "raman_active": true, "kinetic_energy": "O 63%", "motion": "turns HPO₃ groups"}, {"frequency_cm-1": 265, "symmetry": "A", "relative_intensity": null, "raman_active": true, "kinetic_energy": "Na 68%, O 15%, Co 15%"}, {"frequency_cm-1": 266, "symmetry": "B1 (∥ c)", "relative_intensity": 0, "raman_active": true, "kinetic_energy": "O 63%, Na 22%"}, {"frequency_cm-1": 268, "symmetry": "B2 (∥ b)", "relative_intensity": 0, "raman_active": true, "kinetic_energy": "O 49%, Na 24%"}, {"frequency_cm-1": 274, "symmetry": "B1 (∥ c)", "relative_intensity": 2, "raman_active": true, "kinetic_energy": "O 44%, Co 35%", "motion": "stretches Co–O"}, {"frequency_cm-1": 287, "symmetry": "B3 (∥ a)", "relative_intensity": 0, "raman_active": true, "kinetic_energy": "O 34%, Na 33%, P 23%"}, {"frequency_cm-1": 299, "symmetry": "A", "relative_intensity": null, "raman_active": true, "kinetic_energy": "O 70%, Co 25%", "motion": "turns HPO₃ groups"}, {"frequency_cm-1": 305, "symmetry": "B2 (∥ b)", "relative_intensity": 5, "raman_active": true, "kinetic_energy": "O 62%, Co 30%", "motion": "turns HPO₃ groups"}, {"frequency_cm-1": 306, "symmetry": "A", "relative_intensity": null, "raman_active": true, "kinetic_energy": "O 66%, Co 28%", "motion": "turns HPO₃ groups"}, {"frequency_cm-1": 314, "symmetry": "B3 (∥ a)", "relative_intensity": 0, "raman_active": true, "kinetic_energy": "O 57%, Co 32%", "motion": "stretches Co–O"}, {"frequency_cm-1": 334, "symmetry": "B1 (∥ c)", "relative_intensity": 2, "raman_active": true, "kinetic_energy": "O 84%", "motion": "turns HPO₃ groups"}, {"frequency_cm-1": 351, "symmetry": "B2 (∥ b)", "relative_intensity": 0, "raman_active": true, "kinetic_energy": "O 76%", "motion": "turns HPO₃ groups"}, {"frequency_cm-1": 450, "symmetry": "A", "relative_intensity": null, "raman_active": true, "kinetic_energy": "O 80%, P 16%", "motion": "bends HPO₃ groups"}, {"frequency_cm-1": 450, "symmetry": "B1 (∥ c)", "relative_intensity": 0, "raman_active": true, "kinetic_energy": "O 81%, P 16%", "motion": "bends HPO₃ groups"}, {"frequency_cm-1": 452, "symmetry": "B2 (∥ b)", "relative_intensity": 0, "raman_active": true, "kinetic_energy": "O 82%, P 16%", "motion": "bends HPO₃ groups"}, {"frequency_cm-1": 459, "symmetry": "B3 (∥ a)", "relative_intensity": 2, "raman_active": true, "kinetic_energy": "O 80%, P 16%", "motion": "bends HPO₃ groups"}, {"frequency_cm-1": 459, "symmetry": "B2 (∥ b)", "relative_intensity": 0, "raman_active": true, "kinetic_energy": "O 81%", "motion": "bends HPO₃ groups"}, {"frequency_cm-1": 461, "symmetry": "A", "relative_intensity": null, "raman_active": true, "kinetic_energy": "O 82%, P 15%", "motion": "bends HPO₃ groups"}, {"frequency_cm-1": 463, "symmetry": "B3 (∥ a)", "relative_intensity": 0, "raman_active": true, "kinetic_energy": "O 82%, P 15%", "motion": "bends HPO₃ groups"}, {"frequency_cm-1": 467, "symmetry": "B2 (∥ b)", "relative_intensity": 0, "raman_active": true, "kinetic_energy": "O 80%, P 16%", "motion": "bends HPO₃ groups"}, {"frequency_cm-1": 468, "symmetry": "B3 (∥ a)", "relative_intensity": 0, "raman_active": true, "kinetic_energy": "O 79%, P 19%", "motion": "bends HPO₃ groups"}, {"frequency_cm-1": 469, "symmetry": "A", "relative_intensity": null, "raman_active": true, "kinetic_energy": "O 82%, P 15%", "motion": "bends HPO₃ groups"}, {"frequency_cm-1": 470, "symmetry": "B1 (∥ c)", "relative_intensity": 0, "raman_active": true, "kinetic_energy": "O 82%, P 15%", "motion": "bends HPO₃ groups"}, {"frequency_cm-1": 475, "symmetry": "B1 (∥ c)", "relative_intensity": 0, "raman_active": true, "kinetic_energy": "O 79%, P 17%", "motion": "bends HPO₃ groups"}, {"frequency_cm-1": 490, "symmetry": "A", "relative_intensity": null, "raman_active": true, "kinetic_energy": "O 79%, P 16%", "motion": "bends HPO₃ groups"}, {"frequency_cm-1": 494, "symmetry": "B1 (∥ c)", "relative_intensity": 1, "raman_active": true, "kinetic_energy": "O 80%, P 17%", "motion": "bends HPO₃ groups"}, {"frequency_cm-1": 495, "symmetry": "B2 (∥ b)", "relative_intensity": 0, "raman_active": true, "kinetic_energy": "O 82%, P 15%", "motion": "bends HPO₃ groups"}, {"frequency_cm-1": 498, "symmetry": "B3 (∥ a)", "relative_intensity": 0, "raman_active": true, "kinetic_energy": "O 81%", "motion": "bends HPO₃ groups"}, {"frequency_cm-1": 572, "symmetry": "B1 (∥ c)", "relative_intensity": 23, "raman_active": true, "kinetic_energy": "O 59%, P 39%", "motion": "bends HPO₃ groups"}, {"frequency_cm-1": 576, "symmetry": "B2 (∥ b)", "relative_intensity": 1, "raman_active": true, "kinetic_energy": "O 58%, P 40%", "motion": "bends HPO₃ groups"}, {"frequency_cm-1": 578, "symmetry": "A", "relative_intensity": null, "raman_active": true, "kinetic_energy": "O 58%, P 40%", "motion": "bends HPO₃ groups"}, {"frequency_cm-1": 606, "symmetry": "B3 (∥ a)", "relative_intensity": 0, "raman_active": true, "kinetic_energy": "O 65%, P 31%", "motion": "bends HPO₃ groups"}, {"frequency_cm-1": 617, "symmetry": "B3 (∥ a)", "relative_intensity": 0, "raman_active": true, "kinetic_energy": "O 63%, P 35%", "motion": "bends HPO₃ groups"}, {"frequency_cm-1": 618, "symmetry": "A", "relative_intensity": null, "raman_active": true, "kinetic_energy": "O 64%, P 35%", "motion": "bends HPO₃ groups"}, {"frequency_cm-1": 623, "symmetry": "B1 (∥ c)", "relative_intensity": 0, "raman_active": true, "kinetic_energy": "O 61%, P 36%", "motion": "bends HPO₃ groups"}, {"frequency_cm-1": 623, "symmetry": "B2 (∥ b)", "relative_intensity": 11, "raman_active": true, "kinetic_energy": "O 60%, P 36%", "motion": "bends HPO₃ groups"}, {"frequency_cm-1": 986, "symmetry": "B1 (∥ c)", "relative_intensity": 8, "raman_active": true, "kinetic_energy": "O 81%", "motion": "stretches P–O symmetrically"}, {"frequency_cm-1": 988, "symmetry": "B2 (∥ b)", "relative_intensity": 7, "raman_active": true, "kinetic_energy": "O 86%", "motion": "stretches P–O symmetrically"}, {"frequency_cm-1": 990, "symmetry": "B1 (∥ c)", "relative_intensity": 5, "raman_active": true, "kinetic_energy": "O 89%", "motion": "stretches P–O symmetrically"}, {"frequency_cm-1": 993, "symmetry": "B3 (∥ a)", "relative_intensity": 0, "raman_active": true, "kinetic_energy": "O 81%", "motion": "stretches P–O symmetrically"}, {"frequency_cm-1": 994, "symmetry": "A", "relative_intensity": null, "raman_active": true, "kinetic_energy": "O 88%", "motion": "stretches P–O symmetrically"}, {"frequency_cm-1": 1000, "symmetry": "B3 (∥ a)", "relative_intensity": 0, "raman_active": true, "kinetic_energy": "O 80%", "motion": "stretches P–O symmetrically"}, {"frequency_cm-1": 1002, "symmetry": "B2 (∥ b)", "relative_intensity": 0, "raman_active": true, "kinetic_energy": "O 70%, H 21%", "motion": "stretches P–O symmetrically"}, {"frequency_cm-1": 1004, "symmetry": "A", "relative_intensity": null, "raman_active": true, "kinetic_energy": "O 57%, H 33%", "motion": "stretches P–O symmetrically"}, {"frequency_cm-1": 1020, "symmetry": "B2 (∥ b)", "relative_intensity": 2, "raman_active": true, "kinetic_energy": "H 80%", "motion": "bends HPO₃ groups"}, {"frequency_cm-1": 1021, "symmetry": "B1 (∥ c)", "relative_intensity": 0, "raman_active": true, "kinetic_energy": "H 84%", "motion": "bends HPO₃ groups"}, {"frequency_cm-1": 1021, "symmetry": "B3 (∥ a)", "relative_intensity": 0, "raman_active": true, "kinetic_energy": "H 88%", "motion": "bends HPO₃ groups"}, {"frequency_cm-1": 1022, "symmetry": "B1 (∥ c)", "relative_intensity": 0, "raman_active": true, "kinetic_energy": "H 91%", "motion": "bends HPO₃ groups"}, {"frequency_cm-1": 1022, "symmetry": "A", "relative_intensity": null, "raman_active": true, "kinetic_energy": "H 90%", "motion": "bends HPO₃ groups"}, {"frequency_cm-1": 1022, "symmetry": "B2 (∥ b)", "relative_intensity": 2, "raman_active": true, "kinetic_energy": "H 80%, O 16%", "motion": "bends HPO₃ groups"}, {"frequency_cm-1": 1023, "symmetry": "A", "relative_intensity": null, "raman_active": true, "kinetic_energy": "H 64%, O 30%", "motion": "bends HPO₃ groups"}, {"frequency_cm-1": 1023, "symmetry": "B3 (∥ a)", "relative_intensity": 4, "raman_active": true, "kinetic_energy": "H 81%, O 16%", "motion": "bends HPO₃ groups"}, {"frequency_cm-1": 1027, "symmetry": "B2 (∥ b)", "relative_intensity": 1, "raman_active": true, "kinetic_energy": "H 85%", "motion": "bends HPO₃ groups"}, {"frequency_cm-1": 1027, "symmetry": "A", "relative_intensity": null, "raman_active": true, "kinetic_energy": "H 82%", "motion": "bends HPO₃ groups"}, {"frequency_cm-1": 1028, "symmetry": "B3 (∥ a)", "relative_intensity": 7, "raman_active": true, "kinetic_energy": "H 87%", "motion": "bends HPO₃ groups"}, {"frequency_cm-1": 1028, "symmetry": "B1 (∥ c)", "relative_intensity": 0, "raman_active": true, "kinetic_energy": "H 87%", "motion": "bends HPO₃ groups"}, {"frequency_cm-1": 1058, "symmetry": "B3 (∥ a)", "relative_intensity": 22, "raman_active": true, "kinetic_energy": "O 56%, P 40%", "motion": "stretches P–O antisymmetrically"}, {"frequency_cm-1": 1059, "symmetry": "A", "relative_intensity": null, "raman_active": true, "kinetic_energy": "O 55%, P 39%", "motion": "stretches P–O antisymmetrically"}, {"frequency_cm-1": 1060, "symmetry": "B2 (∥ b)", "relative_intensity": 0, "raman_active": true, "kinetic_energy": "O 56%, P 37%", "motion": "stretches P–O antisymmetrically"}, {"frequency_cm-1": 1063, "symmetry": "A", "relative_intensity": null, "raman_active": true, "kinetic_energy": "H 80%", "motion": "bends HPO₃ groups"}, {"frequency_cm-1": 1064, "symmetry": "B1 (∥ c)", "relative_intensity": 0, "raman_active": true, "kinetic_energy": "O 43%, P 29%, H 28%", "motion": "stretches P–O antisymmetrically"}, {"frequency_cm-1": 1064, "symmetry": "B3 (∥ a)", "relative_intensity": 2, "raman_active": true, "kinetic_energy": "H 88%", "motion": "bends HPO₃ groups"}, {"frequency_cm-1": 1064, "symmetry": "B2 (∥ b)", "relative_intensity": 7, "raman_active": true, "kinetic_energy": "H 77%, O 18%", "motion": "bends HPO₃ groups"}, {"frequency_cm-1": 1065, "symmetry": "B1 (∥ c)", "relative_intensity": 0, "raman_active": true, "kinetic_energy": "H 63%, O 22%", "motion": "bends HPO₃ groups"}, {"frequency_cm-1": 1065, "symmetry": "A", "relative_intensity": null, "raman_active": true, "kinetic_energy": "O 49%, P 40%", "motion": "stretches P–O antisymmetrically"}, {"frequency_cm-1": 1070, "symmetry": "B2 (∥ b)", "relative_intensity": 60, "raman_active": true, "kinetic_energy": "O 51%, P 37%", "motion": "stretches P–O antisymmetrically"}, {"frequency_cm-1": 1077, "symmetry": "B1 (∥ c)", "relative_intensity": 0, "raman_active": true, "kinetic_energy": "O 59%, P 39%", "motion": "stretches P–O antisymmetrically"}, {"frequency_cm-1": 1078, "symmetry": "B3 (∥ a)", "relative_intensity": 100, "raman_active": true, "kinetic_energy": "O 58%, P 40%", "motion": "stretches P–O antisymmetrically"}, {"frequency_cm-1": 1079, "symmetry": "A", "relative_intensity": null, "raman_active": true, "kinetic_energy": "O 58%, P 41%", "motion": "stretches P–O antisymmetrically"}, {"frequency_cm-1": 1084, "symmetry": "B2 (∥ b)", "relative_intensity": 0, "raman_active": true, "kinetic_energy": "O 57%, P 42%", "motion": "stretches P–O antisymmetrically"}, {"frequency_cm-1": 1093, "symmetry": "A", "relative_intensity": null, "raman_active": true, "kinetic_energy": "O 57%, P 43%", "motion": "stretches P–O antisymmetrically"}, {"frequency_cm-1": 1096, "symmetry": "B3 (∥ a)", "relative_intensity": 4, "raman_active": true, "kinetic_energy": "O 57%, P 43%", "motion": "stretches P–O antisymmetrically"}, {"frequency_cm-1": 1100, "symmetry": "B1 (∥ c)", "relative_intensity": 32, "raman_active": true, "kinetic_energy": "O 56%, P 43%", "motion": "stretches P–O antisymmetrically"}, {"frequency_cm-1": 1140, "symmetry": "B3 (∥ a)", "relative_intensity": 0, "raman_active": true, "kinetic_energy": "O 56%, P 42%", "motion": "stretches P–O antisymmetrically"}, {"frequency_cm-1": 1160, "symmetry": "B2 (∥ b)", "relative_intensity": 13, "raman_active": true, "kinetic_energy": "O 53%, P 44%", "motion": "stretches P–O antisymmetrically"}, {"frequency_cm-1": 1168, "symmetry": "B1 (∥ c)", "relative_intensity": 12, "raman_active": true, "kinetic_energy": "O 55%, P 42%", "motion": "stretches P–O antisymmetrically"}, {"frequency_cm-1": 2414, "symmetry": "B1 (∥ c)", "relative_intensity": 22, "raman_active": true, "kinetic_energy": "H 97%", "motion": "stretches P–H"}, {"frequency_cm-1": 2418, "symmetry": "B2 (∥ b)", "relative_intensity": 0, "raman_active": true, "kinetic_energy": "H 97%", "motion": "stretches P–H"}, {"frequency_cm-1": 2422, "symmetry": "A", "relative_intensity": null, "raman_active": true, "kinetic_energy": "H 97%", "motion": "stretches P–H"}, {"frequency_cm-1": 2424, "symmetry": "B3 (∥ a)", "relative_intensity": 0, "raman_active": true, "kinetic_energy": "H 97%", "motion": "stretches P–H"}, {"frequency_cm-1": 2507, "symmetry": "A", "relative_intensity": null, "raman_active": true, "kinetic_energy": "H 97%", "motion": "stretches P–H"}, {"frequency_cm-1": 2507, "symmetry": "B3 (∥ a)", "relative_intensity": 0, "raman_active": true, "kinetic_energy": "H 97%", "motion": "stretches P–H"}, {"frequency_cm-1": 2510, "symmetry": "B1 (∥ c)", "relative_intensity": 2, "raman_active": true, "kinetic_energy": "H 97%", "motion": "stretches P–H"}, {"frequency_cm-1": 2510, "symmetry": "B2 (∥ b)", "relative_intensity": 7, "raman_active": true, "kinetic_energy": "H 97%", "motion": "stretches P–H"}]}, "ground_state": {"method": "r²SCAN+U", "program": "dft", "energy_above_hull_meV_per_atom": 12, "magnetic_order": "antiferromagnetic"}, "notes_on_the_results": {"notes": ["The Born charges, as means over directions and each element's atoms, are 1.13 for Na, 2.29 for Co, −0.28 for H, 2.83 for P and −1.61 for O. A line's dipole needn't follow from the mean Born charges, since their principal values run from 1.71 to 3.40 for P and from −2.65 to −1.06 for O.", "The remaining notes are on the crystal's structure and ground state.", "The crystal's relaxation began in space group Pnma with 52 atoms in the primitive cell, and didn't keep that symmetry.", "The lowest calculated mixture of competing phases rests on the fitted energy of Co, with which that metal's compounds are usually off by 0.1 eV for each of its atoms, and seldom by over 0.3. Alloys and other metal-rich compounds of Co are left out in r²SCAN+U, and one of them might lower the mixture."]}, "run_times": {"this_property": ["r²SCAN+U finite-difference Γ-point phonons with their ground state (52 atoms, 24 k-points, spin-polarised): 3.6 h on 16 vCPUs (Intel Xeon).", "r²SCAN+U single point with Berry-phase polarisation, 79 runs (52 atoms, 30 k-points, spin-polarised): 35 s to 2.6 min each on 16 vCPUs (Intel Xeon), summing to 1.9 h.", "HSE06 single point (52 atoms, 4 k-points, spin-polarised): 21 min on 16 vCPUs (Intel Xeon).", "HSE06 DFPT permittivity and Born charges with their ground state (52 atoms, 4 k-points, further k-points of its own for the field's response, spin-polarised): 15 min on 32 vCPUs (Intel Xeon).", "Together these used 102 vCPU-hours."]}}